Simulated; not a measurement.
{"formula": "Y2PdGe3", "space_group": "Fmmm", "property": "relaxed structure and formation energy", "method": {"name": "r²SCAN", "program": "dft", "known_error": "On alloys and other crystals with few anions or none in our tests, it missed measured formation enthalpies by 0.05 eV per atom and volumes by 1.5% on average. Its competing phases and elements may have used any of our builds. Put on one zero, their energies agreed within 0.13 meV per atom in nine of ten, but about one magnetic run in fifty ended in another state."}, "notes": ["A learned potential took the relaxation's first steps, and DFT finished it. No distortion of lower symmetry was looked for, except any that an order of spins or orbitals brings, so the crystal may be unstable against one.", "The hull is built from a list of measured and predicted phases of these elements, in the same method. Most of those were relaxed by a learned potential and then loosely by DFT, which in a few left the potential's cell as it was.", "In our tests the cohesive energies of 22 transition metals missed by 0.4 eV per atom on average, and a compound carries its elements' errors in proportion.", "The states at the Fermi level are averaged over about 0.1 eV.", "A label such as Y1 counts that element's sites, in the structure's order.", "The formation energy is relative to hcp Y (ferromagnetic in r²SCAN, unlike the real metal; the moments lower that metal by about 40 meV per Y atom), fcc Pd (ferromagnetic in r²SCAN, unlike the real metal; the moments lower that metal by about 10 meV per Pd atom) and diamond Ge."], "values": {"formation_energy_eV_per_atom": -0.886, "energy_above_hull_meV_per_atom": 2, "cohesive_energy_eV_per_atom": 4.88, "band_gap_eV": 0.0, "states_at_fermi_level_per_eV_per_atom": 0.44, "unenhanced_sommerfeld_coefficient_mJ_per_K2_per_mol_of_atoms": 1.03, "density_g_per_cm3": 6.73, "volume_Å3_per_atom": 20.64, "magnetic_order": "none", "dimensions_of_bonding": 3, "is_polar": false, "nearest_neighbours_Å": {"Pd–Ge": 2.39, "Y–Ge": 3.15}, "neighbours": {"Y1": "8 Ge at 3.16 Å and 4 Pd at 3.16 Å", "Y2": "10 Ge (2 at 3.15, 4 at 3.16 and 4 at 3.17 Å) and 2 Pd at 3.19 Å", "Pd": "3 Ge (2 at 2.39 and 1 at 2.40 Å) and 6 Y (4 at 3.16 and 2 at 3.19 Å)", "Ge1": "1 Pd at 2.40 Å, 2 Ge at 2.44 Å and 6 Y (2 at 3.15 and 4 at 3.16 Å)", "Ge2": "1 Pd at 2.39 Å, 2 Ge at 2.43 and 2.44 Å and 6 Y (4 at 3.16 and 2 at 3.17 Å)"}, "lowest_mixture_of_other_formulas": [{"formula": "Y5Pd4Ge6", "space_group": "Immm", "share_of_atoms": 0.556, "formation_energy_eV_per_atom": -1.002, "structure_is_by_analogy": true}, {"formula": "Y2Ge3", "space_group": "Fmmm", "share_of_atoms": 0.278, "formation_energy_eV_per_atom": -0.826, "structure_is_from": "our own calculations"}, {"formula": "Y2PdGe6", "space_group": "Cmce", "share_of_atoms": 0.167, "formation_energy_eV_per_atom": -0.611, "structure_is_by_analogy": true}], "energy_above_that_mixture_meV_per_atom": 2}, "measured": ["Measured on Y2PdGe3 (AlB2-derived hexagonal, P6/mmm): band gap 0 eV (a metal, no gap)."], "structure": {"cell": {"a": 8.15, "b": 8.379, "c": 14.51}, "sites": [["Y", "8f", 0.25, 0.25, 0.25], ["Y", "8g", 0.246, 0, 0], ["Pd", "8i", 0, 0, 0.3329], ["Ge", "8i", 0, 0, 0.1673], ["Ge", "16m", 0, 0.2468, 0.4162]], "relaxed_in": "r²SCAN", "before_relaxation": {"source": "a calculated one from the Alexandria database", "space_group": "Fmmm", "cell": {"a": 8.109, "b": 8.436, "c": 14.706}, "sites": [["Y", "8f", 0.25, 0.25, 0.25], ["Y", "8g", 0.2456, 0, 0], ["Pd", "8i", 0, 0, 0.333], ["Ge", "8i", 0, 0, 0.168], ["Ge", "16m", 0, 0.2471, 0.4164]]}}, "notes_on_the_results": {"notes": ["Another structure of this formula, one built by analogy with a form of Y₂PdSi₃, in space group P6/mmm, lies 5 meV per atom above the crystal, which counts as a tie, and has nearly the same volume.", "No lower state came from starting with parallel or opposed spins."]}, "run_times": {"relaxation_and_ground_state": ["The learned potential PET-MAD, first guess at the structure, which DFT may not use (12 atoms): 10 s on 4 vCPUs (Intel Xeon).", "r²SCAN single point, 6 runs (12 atoms): from 10 s (144 k-points, light settings) to 38 s (144 k-points, spin-polarised, light settings) on 4 vCPUs, summing to 2.5 min.", "r²SCAN single point, 5 runs: from 9 s (12 atoms, 360 k-points) to 24 s (24 atoms, 72 k-points, spin-polarised, light settings) on 16 vCPUs, summing to 74 s.", "r²SCAN relaxation (12 atoms, 189 k-points, 5 steps): 10 s on 16 vCPUs (AMD EPYC).", "r²SCAN single point with band energies (12 atoms, 192 k-points, bands at 160 k-points): 9 s on 16 vCPUs (AMD EPYC).", "Together these used 35 vCPU-minutes."]}}